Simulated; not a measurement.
{"series": "on α-cristobalite SiO₂(101) with 4.9 single silanols per nm²: first SiH₂L₂ binds at O–H and loses L as HL; and in this step H₂O replaces the grafted group's L with OH, releasing HL", "what_changes": "the ligand L", "about": "These values are gathered from the members' own records, and the series may have further members that aren't given here. A pair of members is compared in the methods that have both. The methods disagree on it if two put it in opposite orders, each by more than any stated margin, and it's otherwise too close to tell if one is within that margin. Signs are counted likewise. A percentage is null where the mean size is within the margin. Agreement between methods doesn't show that they're right.", "quantities": [{"quantity": "the barrier from the lowest earlier minimum on the surface to the saddle, in eV", "methods_and_checks": ["Plane-wave PAW DFT on slabs in VASP 6.6.1, with no zero-point terms. A learned potential proposed the structures, r²SCAN+rVV10 converged them, and any other method is a single point on those. This sort of step missed our check against measurements. Against 4 measured apparent activation energies, of silanes with silica's OH and of water with Al–CH₃, with zero-point terms added, r²SCAN+rVV10 was off by 0.27 eV on average (31% of their mean size), and too low in 2. On the same structures the error was 0.26 eV (30%) in HSE06-D3(BJ), 0.28 eV (33%) in rev-vdW-DF2, 0.48 eV (56%) in RPBE. Of 5 differences over 0.3 eV between those cases, r²SCAN+rVV10 had the right sign in 3, and was off by 0.45 eV (55%) on average. One reference was measured in supercritical CO₂, and one is our slope through two measured rates. No barrier of a metal precursor, or on a nitride, was checked. As a rough test of energies, one molecule's ligand exchanges in r²SCAN+rVV10 released this share of a whole cycle's measured heat, which includes the film's condensation: 72% for Al₂O₃. These checks, and any counts of repeated searches, are from calculations in our DFT code, another code. On our DFT code's structures for 81 cases, VASP's barriers and energies differed from that code's by a mean 0.016 eV in r²SCAN+rVV10 (1.4% of their mean size), by 0.009 eV or less in HSE06-D3(BJ) and RPBE (under 1%), and by 0.031 eV in rev-vdW-DF2 (3%). In the 38 quickest of 64 cases that were repeated whole, r²SCAN+rVV10's values differed by a median 0.013 eV (1%). But three of those searches ended with another path or site, and had values up to fourfold, or 1.5 eV, apart. RPBE has no dispersion term, so can put a state that dispersion binds, as it does a large adsorbed molecule, far too high. The methods' agreement is therefore also counted without it. A value “on a cluster” is a hybrid's on the slab, corrected to the named method on a cluster that is cut from it, and so isn't independent of that hybrid's."], "members": [{"member": "NMe₂", "r²SCAN+rVV10": 0.55, "CCSD(T) on a cluster": 0.75, "HSE06-D3(BJ)": 0.69, "rev-vdW-DF2": 0.55, "RPBE": 0.82, "ωB97M-V on a cluster": 0.71}, {"member": "SiH₃", "r²SCAN+rVV10": 1.5, "CCSD(T) on a cluster": 1.73, "HSE06-D3(BJ)": 1.56, "rev-vdW-DF2": 1.48, "RPBE": 1.58, "ωB97M-V on a cluster": 1.58}], "agreement": {"margin": 0.03, "all methods but CCSD(T) on a cluster and RPBE and ωB97M-V on a cluster": {"on_each_member's_sign": {"agree": 2, "disagree": 0}, "on_each_pair's_order": {"agree": 1, "disagree": 0}}, "all methods": {"on_each_member's_sign": {"agree": 2, "disagree": 0}, "on_each_pair's_order": {"agree": 1, "disagree": 0}}, "HSE06-D3(BJ) against r²SCAN+rVV10": {"on_each_member's_sign": {"agree": 2, "disagree": 0}, "on_each_pair's_order": {"agree": 1, "disagree": 0}, "mean_difference": 0.1, "mean_absolute_difference_as_percent_of_the_mean_size": 9.8, "mean_absolute_difference_in_changes_between_members_as_percent_of_their_mean_size": 8.4}, "rev-vdW-DF2 against r²SCAN+rVV10": {"on_each_member's_sign": {"agree": 2, "disagree": 0}, "on_each_pair's_order": {"agree": 1, "disagree": 0}, "mean_difference": -0.01, "mean_absolute_difference_as_percent_of_the_mean_size": 1.0, "mean_absolute_difference_in_changes_between_members_as_percent_of_their_mean_size": 2.1}, "CCSD(T) on a cluster against r²SCAN+rVV10": {"on_each_member's_sign": {"agree": 2, "disagree": 0}, "on_each_pair's_order": {"agree": 1, "disagree": 0}, "mean_difference": 0.215, "mean_absolute_difference_as_percent_of_the_mean_size": 21.0, "mean_absolute_difference_in_changes_between_members_as_percent_of_their_mean_size": 3.2}, "RPBE against r²SCAN+rVV10": {"on_each_member's_sign": {"agree": 2, "disagree": 0}, "on_each_pair's_order": {"agree": 1, "disagree": 0}, "mean_difference": 0.175, "mean_absolute_difference_as_percent_of_the_mean_size": 17.1, "mean_absolute_difference_in_changes_between_members_as_percent_of_their_mean_size": 20.0}, "ωB97M-V on a cluster against r²SCAN+rVV10": {"on_each_member's_sign": {"agree": 2, "disagree": 0}, "on_each_pair's_order": {"agree": 1, "disagree": 0}, "mean_difference": 0.12, "mean_absolute_difference_as_percent_of_the_mean_size": 11.7, "mean_absolute_difference_in_changes_between_members_as_percent_of_their_mean_size": 8.4}}}, {"quantity": "the largest rise on the whole way from the reactants to the products, any desorption included, in eV", "methods_and_checks": ["Plane-wave PAW DFT on slabs in VASP 6.6.1, with no zero-point terms. A learned potential proposed the structures, r²SCAN+rVV10 converged them, and any other method is a single point on those. This sort of step missed our check against measurements. Against 4 measured apparent activation energies, of silanes with silica's OH and of water with Al–CH₃, with zero-point terms added, r²SCAN+rVV10 was off by 0.27 eV on average (31% of their mean size), and too low in 2. On the same structures the error was 0.26 eV (30%) in HSE06-D3(BJ), 0.28 eV (33%) in rev-vdW-DF2, 0.48 eV (56%) in RPBE. Of 5 differences over 0.3 eV between those cases, r²SCAN+rVV10 had the right sign in 3, and was off by 0.45 eV (55%) on average. One reference was measured in supercritical CO₂, and one is our slope through two measured rates. No barrier of a metal precursor, or on a nitride, was checked. As a rough test of energies, one molecule's ligand exchanges in r²SCAN+rVV10 released this share of a whole cycle's measured heat, which includes the film's condensation: 72% for Al₂O₃. These checks, and any counts of repeated searches, are from calculations in our DFT code, another code. On our DFT code's structures for 81 cases, VASP's barriers and energies differed from that code's by a mean 0.016 eV in r²SCAN+rVV10 (1.4% of their mean size), by 0.009 eV or less in HSE06-D3(BJ) and RPBE (under 1%), and by 0.031 eV in rev-vdW-DF2 (3%). In the 38 quickest of 64 cases that were repeated whole, r²SCAN+rVV10's values differed by a median 0.013 eV (1%). But three of those searches ended with another path or site, and had values up to fourfold, or 1.5 eV, apart. RPBE has no dispersion term, so can put a state that dispersion binds, as it does a large adsorbed molecule, far too high. The methods' agreement is therefore also counted without it. A value “on a cluster” is a hybrid's on the slab, corrected to the named method on a cluster that is cut from it, and so isn't independent of that hybrid's."], "members": [{"member": "NMe₂", "r²SCAN+rVV10": 0.72, "CCSD(T) on a cluster": 0.75, "HSE06-D3(BJ)": 0.69, "rev-vdW-DF2": 0.66, "RPBE": 0.82, "ωB97M-V on a cluster": 0.71}, {"member": "SiH₃", "r²SCAN+rVV10": 1.5, "CCSD(T) on a cluster": 1.73, "HSE06-D3(BJ)": 1.56, "rev-vdW-DF2": 1.48, "RPBE": 1.58, "ωB97M-V on a cluster": 1.58}], "agreement": {"margin": 0.03, "all methods but CCSD(T) on a cluster and RPBE and ωB97M-V on a cluster": {"on_each_member's_sign": {"agree": 2, "disagree": 0}, "on_each_pair's_order": {"agree": 1, "disagree": 0}}, "all methods": {"on_each_member's_sign": {"agree": 2, "disagree": 0}, "on_each_pair's_order": {"agree": 1, "disagree": 0}}, "HSE06-D3(BJ) against r²SCAN+rVV10": {"on_each_member's_sign": {"agree": 2, "disagree": 0}, "on_each_pair's_order": {"agree": 1, "disagree": 0}, "mean_difference": 0.015, "mean_absolute_difference_as_percent_of_the_mean_size": 4.1, "mean_absolute_difference_in_changes_between_members_as_percent_of_their_mean_size": 11.5}, "rev-vdW-DF2 against r²SCAN+rVV10": {"on_each_member's_sign": {"agree": 2, "disagree": 0}, "on_each_pair's_order": {"agree": 1, "disagree": 0}, "mean_difference": -0.04, "mean_absolute_difference_as_percent_of_the_mean_size": 3.6, "mean_absolute_difference_in_changes_between_members_as_percent_of_their_mean_size": 5.1}, "CCSD(T) on a cluster against r²SCAN+rVV10": {"on_each_member's_sign": {"agree": 2, "disagree": 0}, "on_each_pair's_order": {"agree": 1, "disagree": 0}, "mean_difference": 0.13, "mean_absolute_difference_as_percent_of_the_mean_size": 11.7, "mean_absolute_difference_in_changes_between_members_as_percent_of_their_mean_size": 25.6}, "RPBE against r²SCAN+rVV10": {"on_each_member's_sign": {"agree": 2, "disagree": 0}, "on_each_pair's_order": {"agree": 1, "disagree": 0}, "mean_difference": 0.09, "mean_absolute_difference_as_percent_of_the_mean_size": 8.1, "mean_absolute_difference_in_changes_between_members_as_percent_of_their_mean_size": 2.6}, "ωB97M-V on a cluster against r²SCAN+rVV10": {"on_each_member's_sign": {"agree": 2, "disagree": 0}, "on_each_pair's_order": {"agree": 1, "disagree": 0}, "mean_difference": 0.035, "mean_absolute_difference_as_percent_of_the_mean_size": 4.1, "mean_absolute_difference_in_changes_between_members_as_percent_of_their_mean_size": 11.5}}}, {"quantity": "the saddle's energy from the gas, in eV", "methods_and_checks": ["Plane-wave PAW DFT on slabs in VASP 6.6.1, with no zero-point terms. A learned potential proposed the structures, r²SCAN+rVV10 converged them, and any other method is a single point on those. This sort of step missed our check against measurements. Against 4 measured apparent activation energies, of silanes with silica's OH and of water with Al–CH₃, with zero-point terms added, r²SCAN+rVV10 was off by 0.27 eV on average (31% of their mean size), and too low in 2. On the same structures the error was 0.26 eV (30%) in HSE06-D3(BJ), 0.28 eV (33%) in rev-vdW-DF2, 0.48 eV (56%) in RPBE. Of 5 differences over 0.3 eV between those cases, r²SCAN+rVV10 had the right sign in 3, and was off by 0.45 eV (55%) on average. One reference was measured in supercritical CO₂, and one is our slope through two measured rates. No barrier of a metal precursor, or on a nitride, was checked. As a rough test of energies, one molecule's ligand exchanges in r²SCAN+rVV10 released this share of a whole cycle's measured heat, which includes the film's condensation: 72% for Al₂O₃. These checks, and any counts of repeated searches, are from calculations in our DFT code, another code. On our DFT code's structures for 81 cases, VASP's barriers and energies differed from that code's by a mean 0.016 eV in r²SCAN+rVV10 (1.4% of their mean size), by 0.009 eV or less in HSE06-D3(BJ) and RPBE (under 1%), and by 0.031 eV in rev-vdW-DF2 (3%). In the 38 quickest of 64 cases that were repeated whole, r²SCAN+rVV10's values differed by a median 0.013 eV (1%). But three of those searches ended with another path or site, and had values up to fourfold, or 1.5 eV, apart. RPBE has no dispersion term, so can put a state that dispersion binds, as it does a large adsorbed molecule, far too high. The methods' agreement is therefore also counted without it. A value “on a cluster” is a hybrid's on the slab, corrected to the named method on a cluster that is cut from it, and so isn't independent of that hybrid's."], "members": [{"member": "NMe₂", "r²SCAN+rVV10": -0.16, "CCSD(T) on a cluster": 0.06, "HSE06-D3(BJ)": -0.01, "rev-vdW-DF2": -0.1, "RPBE": 0.45, "ωB97M-V on a cluster": 0.01}, {"member": "SiH₃", "r²SCAN+rVV10": 0.77, "CCSD(T) on a cluster": 1.02, "HSE06-D3(BJ)": 0.84, "rev-vdW-DF2": 0.81, "RPBE": 1.26, "ωB97M-V on a cluster": 0.87}], "agreement": {"margin": 0.03, "all methods but CCSD(T) on a cluster and RPBE and ωB97M-V on a cluster": {"on_each_member's_sign": {"agree": 1, "disagree": 0, "too_close_to_tell": 1}, "on_each_pair's_order": {"agree": 1, "disagree": 0}}, "all methods": {"on_each_member's_sign": {"agree": 1, "disagree": 1}, "on_each_pair's_order": {"agree": 1, "disagree": 0}}, "HSE06-D3(BJ) against r²SCAN+rVV10": {"on_each_member's_sign": {"agree": 1, "disagree": 0, "too_close_to_tell": 1}, "on_each_pair's_order": {"agree": 1, "disagree": 0}, "mean_difference": 0.11, "mean_absolute_difference_as_percent_of_the_mean_size": 23.7, "mean_absolute_difference_in_changes_between_members_as_percent_of_their_mean_size": 8.6}, "rev-vdW-DF2 against r²SCAN+rVV10": {"on_each_member's_sign": {"agree": 2, "disagree": 0}, "on_each_pair's_order": {"agree": 1, "disagree": 0}, "mean_difference": 0.05, "mean_absolute_difference_as_percent_of_the_mean_size": 10.8, "mean_absolute_difference_in_changes_between_members_as_percent_of_their_mean_size": 2.2}, "CCSD(T) on a cluster against r²SCAN+rVV10": {"on_each_member's_sign": {"agree": 1, "disagree": 1}, "on_each_pair's_order": {"agree": 1, "disagree": 0}, "mean_difference": 0.235, "mean_absolute_difference_as_percent_of_the_mean_size": 50.5, "mean_absolute_difference_in_changes_between_members_as_percent_of_their_mean_size": 3.2}, "RPBE against r²SCAN+rVV10": {"on_each_member's_sign": {"agree": 1, "disagree": 1}, "on_each_pair's_order": {"agree": 1, "disagree": 0}, "mean_difference": 0.55, "mean_absolute_difference_as_percent_of_the_mean_size": 118.3, "mean_absolute_difference_in_changes_between_members_as_percent_of_their_mean_size": 12.9}, "ωB97M-V on a cluster against r²SCAN+rVV10": {"on_each_member's_sign": {"agree": 1, "disagree": 0, "too_close_to_tell": 1}, "on_each_pair's_order": {"agree": 1, "disagree": 0}, "mean_difference": 0.135, "mean_absolute_difference_as_percent_of_the_mean_size": 29.0, "mean_absolute_difference_in_changes_between_members_as_percent_of_their_mean_size": 7.5}}}, {"quantity": "the adsorption energy, in eV", "methods_and_checks": ["Plane-wave PAW DFT on slabs in VASP 6.6.1, with no zero-point terms. A learned potential proposed the structures, r²SCAN+rVV10 converged them, and any other method is a single point on those. This sort of step missed our check against measurements. Against 4 measured apparent activation energies, of silanes with silica's OH and of water with Al–CH₃, with zero-point terms added, r²SCAN+rVV10 was off by 0.27 eV on average (31% of their mean size), and too low in 2. On the same structures the error was 0.26 eV (30%) in HSE06-D3(BJ), 0.28 eV (33%) in rev-vdW-DF2, 0.48 eV (56%) in RPBE. Of 5 differences over 0.3 eV between those cases, r²SCAN+rVV10 had the right sign in 3, and was off by 0.45 eV (55%) on average. One reference was measured in supercritical CO₂, and one is our slope through two measured rates. No barrier of a metal precursor, or on a nitride, was checked. As a rough test of energies, one molecule's ligand exchanges in r²SCAN+rVV10 released this share of a whole cycle's measured heat, which includes the film's condensation: 72% for Al₂O₃. These checks, and any counts of repeated searches, are from calculations in our DFT code, another code. On our DFT code's structures for 81 cases, VASP's barriers and energies differed from that code's by a mean 0.016 eV in r²SCAN+rVV10 (1.4% of their mean size), by 0.009 eV or less in HSE06-D3(BJ) and RPBE (under 1%), and by 0.031 eV in rev-vdW-DF2 (3%). In the 38 quickest of 64 cases that were repeated whole, r²SCAN+rVV10's values differed by a median 0.013 eV (1%). But three of those searches ended with another path or site, and had values up to fourfold, or 1.5 eV, apart. RPBE has no dispersion term, so can put a state that dispersion binds, as it does a large adsorbed molecule, far too high. The methods' agreement is therefore also counted without it. A value “on a cluster” is a hybrid's on the slab, corrected to the named method on a cluster that is cut from it, and so isn't independent of that hybrid's."], "members": [{"member": "NMe₂", "r²SCAN+rVV10": -0.71, "CCSD(T) on a cluster": -0.69, "HSE06-D3(BJ)": -0.69, "rev-vdW-DF2": -0.65, "RPBE": -0.37, "ωB97M-V on a cluster": -0.69}, {"member": "SiH₃", "r²SCAN+rVV10": -0.74, "CCSD(T) on a cluster": -0.7, "HSE06-D3(BJ)": -0.72, "rev-vdW-DF2": -0.67, "RPBE": -0.32, "ωB97M-V on a cluster": -0.71}], "agreement": {"margin": 0.03, "all methods but CCSD(T) on a cluster and RPBE and ωB97M-V on a cluster": {"on_each_member's_sign": {"agree": 2, "disagree": 0}, "on_each_pair's_order": {"agree": 0, "disagree": 0, "too_close_to_tell": 1}}, "all methods": {"on_each_member's_sign": {"agree": 2, "disagree": 0}, "on_each_pair's_order": {"agree": 0, "disagree": 0, "too_close_to_tell": 1}}, "HSE06-D3(BJ) against r²SCAN+rVV10": {"on_each_member's_sign": {"agree": 2, "disagree": 0}, "on_each_pair's_order": {"agree": 0, "disagree": 0, "too_close_to_tell": 1}, "mean_difference": 0.02, "mean_absolute_difference_as_percent_of_the_mean_size": 2.8, "mean_absolute_difference_in_changes_between_members_as_percent_of_their_mean_size": 0.0}, "rev-vdW-DF2 against r²SCAN+rVV10": {"on_each_member's_sign": {"agree": 2, "disagree": 0}, "on_each_pair's_order": {"agree": 0, "disagree": 0, "too_close_to_tell": 1}, "mean_difference": 0.065, "mean_absolute_difference_as_percent_of_the_mean_size": 9.0, "mean_absolute_difference_in_changes_between_members_as_percent_of_their_mean_size": 33.3}, "CCSD(T) on a cluster against r²SCAN+rVV10": {"on_each_member's_sign": {"agree": 2, "disagree": 0}, "on_each_pair's_order": {"agree": 0, "disagree": 0, "too_close_to_tell": 1}, "mean_difference": 0.03, "mean_absolute_difference_as_percent_of_the_mean_size": 4.1, "mean_absolute_difference_in_changes_between_members_as_percent_of_their_mean_size": 66.7}, "RPBE against r²SCAN+rVV10": {"on_each_member's_sign": {"agree": 2, "disagree": 0}, "on_each_pair's_order": {"agree": 0, "disagree": 0, "too_close_to_tell": 1}, "mean_difference": 0.38, "mean_absolute_difference_as_percent_of_the_mean_size": 52.4, "mean_absolute_difference_in_changes_between_members_as_percent_of_their_mean_size": 266.7}, "ωB97M-V on a cluster against r²SCAN+rVV10": {"on_each_member's_sign": {"agree": 2, "disagree": 0}, "on_each_pair's_order": {"agree": 0, "disagree": 0, "too_close_to_tell": 1}, "mean_difference": 0.025, "mean_absolute_difference_as_percent_of_the_mean_size": 3.4, "mean_absolute_difference_in_changes_between_members_as_percent_of_their_mean_size": 33.3}}}, {"quantity": "the reaction energy, in eV", "methods_and_checks": ["Plane-wave PAW DFT on slabs in VASP 6.6.1, with no zero-point terms. A learned potential proposed the structures, r²SCAN+rVV10 converged them, and any other method is a single point on those. This sort of step missed our check against measurements. Against 4 measured apparent activation energies, of silanes with silica's OH and of water with Al–CH₃, with zero-point terms added, r²SCAN+rVV10 was off by 0.27 eV on average (31% of their mean size), and too low in 2. On the same structures the error was 0.26 eV (30%) in HSE06-D3(BJ), 0.28 eV (33%) in rev-vdW-DF2, 0.48 eV (56%) in RPBE. Of 5 differences over 0.3 eV between those cases, r²SCAN+rVV10 had the right sign in 3, and was off by 0.45 eV (55%) on average. One reference was measured in supercritical CO₂, and one is our slope through two measured rates. No barrier of a metal precursor, or on a nitride, was checked. As a rough test of energies, one molecule's ligand exchanges in r²SCAN+rVV10 released this share of a whole cycle's measured heat, which includes the film's condensation: 72% for Al₂O₃. These checks, and any counts of repeated searches, are from calculations in our DFT code, another code. On our DFT code's structures for 81 cases, VASP's barriers and energies differed from that code's by a mean 0.016 eV in r²SCAN+rVV10 (1.4% of their mean size), by 0.009 eV or less in HSE06-D3(BJ) and RPBE (under 1%), and by 0.031 eV in rev-vdW-DF2 (3%). In the 38 quickest of 64 cases that were repeated whole, r²SCAN+rVV10's values differed by a median 0.013 eV (1%). But three of those searches ended with another path or site, and had values up to fourfold, or 1.5 eV, apart. RPBE has no dispersion term, so can put a state that dispersion binds, as it does a large adsorbed molecule, far too high. The methods' agreement is therefore also counted without it. A value “on a cluster” is a hybrid's on the slab, corrected to the named method on a cluster that is cut from it, and so isn't independent of that hybrid's."], "members": [{"member": "NMe₂", "r²SCAN+rVV10": -0.47, "HSE06-D3(BJ)": -0.42, "rev-vdW-DF2": -0.38, "RPBE": -0.67}, {"member": "SiH₃", "r²SCAN+rVV10": -1.49, "HSE06-D3(BJ)": -1.27, "rev-vdW-DF2": -1.36, "RPBE": -1.34}], "agreement": {"margin": 0.03, "all methods but RPBE": {"on_each_member's_sign": {"agree": 2, "disagree": 0}, "on_each_pair's_order": {"agree": 1, "disagree": 0}}, "all methods": {"on_each_member's_sign": {"agree": 2, "disagree": 0}, "on_each_pair's_order": {"agree": 1, "disagree": 0}}, "HSE06-D3(BJ) against r²SCAN+rVV10": {"on_each_member's_sign": {"agree": 2, "disagree": 0}, "on_each_pair's_order": {"agree": 1, "disagree": 0}, "mean_difference": 0.135, "mean_absolute_difference_as_percent_of_the_mean_size": 13.8, "mean_absolute_difference_in_changes_between_members_as_percent_of_their_mean_size": 16.7}, "rev-vdW-DF2 against r²SCAN+rVV10": {"on_each_member's_sign": {"agree": 2, "disagree": 0}, "on_each_pair's_order": {"agree": 1, "disagree": 0}, "mean_difference": 0.11, "mean_absolute_difference_as_percent_of_the_mean_size": 11.2, "mean_absolute_difference_in_changes_between_members_as_percent_of_their_mean_size": 3.9}, "RPBE against r²SCAN+rVV10": {"on_each_member's_sign": {"agree": 2, "disagree": 0}, "on_each_pair's_order": {"agree": 1, "disagree": 0}, "mean_difference": -0.025, "mean_absolute_difference_as_percent_of_the_mean_size": 17.9, "mean_absolute_difference_in_changes_between_members_as_percent_of_their_mean_size": 34.3}}}]}